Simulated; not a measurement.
{"formula": "Pt5Ga3", "space_group": "Pbam", "property": "optical response and colour of a metal", "method": {"name": "r²SCAN", "program": "dft", "known_error": "In our tests on 21 metals, its reflectance near 633 nm missed the measured one by 4 percentage points in the median, but by 19 to 28 in copper, TiN and AuAl₂, and in an earlier test by 38 in VN."}, "notes": ["The spectrum is that of independent particles, without local fields or spin–orbit coupling. The free electrons' damping isn't calculated, but taken as 0.1 eV. The transitions between bands are smeared by 0.1 eV, and their lifetimes, which would smooth peaks and dips, are left out.", "A reflectance is a flat surface's at normal incidence, and the colour is that of its mirror reflection in daylight. They and ε are means over polarisations. The film is free-standing and has that mean ε, and the sunlight is AM1.5G. The sphere is far smaller than the wavelength, and a value for a range is a mean over photon energy.", "The lowest plasmon is taken as the first energy at which ε₁ rises through zero with an ε₂ under 2, or under 5 if that zero is sharp. The strongest peak of energy loss can lie far higher. Over 8 eV ε₁ often grazes zero, so the plasmon can be many eV wide, and another zero could have counted. Its energy hasn't been tested against measurement."], "values": {"unscreened_plasma_energy_of_free_electrons_eV": 3.87, "least_unscreened_plasma_energy_over_polarisations_eV": 3.27, "polarisation_of_plasmon_and_onset": "along b", "lowest_plasmon_eV": 18.1, "interband_onset_eV": null, "reflectance_percent": {"450 nm": 53, "550 nm": 57, "633 nm": 62, "650 nm": 63}, "permittivity_at_633_nm": {"ε1": -5.3, "ε2": 26}, "interband_ε2": {"0.5 eV": 22, "0.75 eV": 23, "1 eV": 36, "1.25 eV": 42, "1.5 eV": 43, "2 eV": 25, "3 eV": 13, "5 eV": 8.1}, "plasmonic_quality_−ε1/ε2_at_633_nm": 0.2, "colour_CIELAB": {"L*": 81, "a*": 1, "b*": 4, "C*": 4}, "sunlight_absorbed_by_an_opaque_piece_percent": 41, "daylight_through_a_10_nm_film_percent": 20, "width_of_hyperbolic_range_eV": 0.0, "absorption_of_a_small_sphere_in_water_um2_per_um3": {"400 to 700 nm": 15, "700 to 1350 nm": 3.2}, "mean_interband_ε2_from_800_to_2500_nm": 33}, "structure": {"cell": {"a": 5.516, "b": 10.949, "c": 3.943}, "sites": [["Pt", "2a", 0, 0, 0], ["Pt", "4g", 0.0734, 0.2713, 0], ["Pt", "4h", 0.21, 0.6075, 0.5], ["Ga", "2c", 0, 0.5, 0], ["Ga", "4h", 0.1715, 0.8574, 0.5]], "relaxed_in": "r²SCAN", "starting_structure": "a guess, made by putting other elements into another crystal's structure, and relaxing or resizing it with learned potentials"}, "ground_state": {"method": "r²SCAN", "program": "dft", "energy_above_hull_meV_per_atom": 21, "magnetic_order": "none"}, "notes_on_the_results": {"notes": ["The free electrons' plasma energy is 3.87 eV (3.7 along a, 4.5 along b and 3.3 along c). The plasmon is given for light polarised along b, where the crystal conducts best. That polarisation's ε₁ first rises through zero at 0.71 eV, but with an ε₂ of 41 that is too damped to count as a plasmon. The lowest zero that is sharp, or has little loss, is the plasmon at 18.10 eV.", "Up to 8 eV, the mean ε₂ of the transitions between bands has a local peak of 43 at 1.4 eV. For light polarised along b, the ε₂ of the transitions between bands is already over 1 at 0.3 eV, the lowest energy that is looked at, so no onset is given. A clear window, in which it stays under 1 just above the plasmon, is looked for only where the plasmon lies under 5 eV.", "At 633 nm, depending on the polarisation, it reflects 58% along a, 65% along b and 63% along c, a contrast of 7 points.", "The absorption of a small sphere of it in water has no strong, clear peak between 0.5 and 5 eV, but rises to 51 μm² per μm³ by 5 eV. The sphere's plasmon needs ε₁ near −3.5 and a small ε₂.", "From 3.68 eV to 4.29 eV, ε₁ is negative for one polarisation and positive for another, and that is the widest of several such stretches. But to count as hyperbolic it has to be larger in size than ε₂ in both, and no such range is 0.05 eV wide. Within that stretch it comes nearest at 4.04 eV, where ε is −0.36 + 9.8i along a, −0.01 + 8.8i along b and 0.39 + 9.6i along c."]}, "run_times": {"this_property": ["r²SCAN single point with independent-particle optics (16 atoms, 252 k-points, 126-point k-mesh for the optics, 255 bands, k·p interpolation between the k-points): 4.2 min on 4 vCPUs (Intel Xeon)."]}}